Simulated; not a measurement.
{"formula": "Rb4MgCdSn2", "space_group": "C2/m", "property": "electric field gradients and quadrupole couplings", "method": {"name": "r²SCAN", "program": "dft", "known_error": "In our tests on 74 crystals, 83 quadrupole couplings of various elements lay typically 10% from the measured ones, and within 25% four times in five, though small ones can be far off."}, "notes": ["The gradients are for atoms at rest. Vzz is the tensor's principal value of largest size. A coupling is the size of eQVzz/h, for the isotope's tabulated quadrupole moment Q (Stone, IAEA, INDC(NDS)-0833, 2021).", "Spin–orbit coupling is left out, which can move the gradients at and beside Sn. In our tests it moved some heavy elements' by next to nothing, and Bi's in Bi₂Se₃ by over half."], "caution": "The crystal's structure or ground state is in some doubt; see the notes after the results.", "values": {"sites": {"Rb": {"Vzz_1e21_V_per_m2": -2.39, "asymmetry": 0.4, "isotope": "87Rb", "quadrupole_coupling_size_MHz": 7.73, "highest_NQR_line_MHz": 3.96}, "Mg": {"Vzz_1e21_V_per_m2": -4.09, "asymmetry": 0.15, "Vzz_axis": "towards a neighbouring Sn", "isotope": "25Mg", "quadrupole_coupling_size_MHz": 19.7, "highest_NQR_line_MHz": 5.88}, "Cd": {"Vzz_1e21_V_per_m2": -24.1, "asymmetry": 0.16}, "Sn": {"Vzz_1e21_V_per_m2": 5.16, "asymmetry": 0.12}}}, "structure": {"cell": {"a": 8.902, "b": 11.492, "c": 6.648, "beta": 90.23}, "sites": [["Rb", "8j", 0.1393, 0.3303, 0.7468], ["Mg", "2a", 0, 0, 0], ["Cd", "2c", 0, 0, 0.5], ["Sn", "4i", 0.2507, 0, 0.7508]], "relaxed_in": "r²SCAN", "starting_structure": "a calculated one from the Open Quantum Materials Database"}, "ground_state": {"method": "r²SCAN", "program": "dft", "energy_above_hull_meV_per_atom": 0, "magnetic_order": "none"}, "notes_on_the_results": {"notes": ["The remaining notes are on the crystal's structure and ground state.", "In r²SCAN, a gap as narrow as this crystal's is often half the real one, or less."]}, "run_times": {"this_property": ["r²SCAN single point with electric field gradients (8 atoms, 144 k-points): 29 s on 4 vCPUs (Intel Xeon)."]}}